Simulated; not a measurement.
{"formula": "HfTi2N2", "space_group": "Immm", "property": "surface energy and work function", "of": {"face": "(1 0 3)", "termination": "Ti, with HfN2 at 0.15 Å beneath it as cut"}, "method": {"name": "r²SCAN on a slab", "program": "dft", "known_error": "In our r²SCAN tests, work functions were 0.2 eV too low on average and up to 0.7 (37 faces of 16 crystals), and five elements' mean surface energies within 21% of measurement; compounds' are untested."}, "notes": ["The surface stress is rough: in our test on one face of a metal, it went from 0.8 to 1.9 N/m with the mesh and the thickness.", "The cut breaks 21.8 Hf–Ti (2.99 to 3.15 Å), 14.5 Ti–Ti (2.83 to 3.12 Å), 7.3 Hf–N (2.22 Å), 7.3 Ti–N (2.10 Å) and 3.6 Hf–Hf (3.12 Å) bonds per nm², for the two new faces together.", "The slab is bare and stoichiometric. A learned potential (PET-OMat) chose its cut and starting positions, from which r²SCAN relaxed it. A reconstruction may have been missed, and no other thickness was tried.", "The values leave out spin–orbit coupling."], "values": {"surface_energy_J_per_m2": 1.82, "work_function_eV": 3.23, "tensile_surface_stress_averaged_over_directions_N_per_m": 3.6, "outer_atoms_move_out_from_slab_middle_A": {"Ti": -0.14}}, "structure": {"cell": {"a": 3.118, "b": 4.107, "c": 9.609}, "sites": [["Hf", "2a", 0, 0, 0], ["Ti", "4i", 0, 0, 0.3113], ["N", "4j", 0.5, 0, 0.165]], "relaxed_in": "r²SCAN", "starting_structure": "a calculated one from the Alexandria database", "slab": {"atoms": 30, "thickness_A": 13.4, "surface_cell": {"a": 4.11, "b": 7.01, "gamma": 107.0}}}, "ground_state": {"method": "r²SCAN", "program": "dft", "energy_above_hull_meV_per_atom": 0, "magnetic_order": "none"}, "run_times": {"this_property": ["The learned potential PET-OMat, first guess at the structure, which DFT may not use (5 atoms): 11 s on 4 vCPUs (AMD EPYC).", "The learned potential PET-OMat, screening and relaxations of candidate slabs, 3 runs (at most 112 atoms): from 38 s (1 face) to 1.9 min (14 faces) on 16 vCPUs (AMD EPYC), summing to 3.4 min.", "r²SCAN relaxation in a fixed cell, 3 runs (cell with vacuum): from 38 s (20 atoms, 84 k-points, 7 steps) to 48 s (30 atoms, 81 k-points, 5 steps) on 16 vCPUs (AMD EPYC), summing to 2.1 min.", "r²SCAN single point, 4 runs: from 19 s (10 atoms, 1,764 k-points) to 57 s (30 atoms, 112 k-points, cell with vacuum) on 16 vCPUs (AMD EPYC), summing to 2.6 min.", "r²SCAN single point, 2 runs (5 atoms): 79 s (3,240 k-points) and 82 s (3,360 k-points) on 4 vCPUs (AMD EPYC).", "Together these used 2.3 vCPU-hours.", "These runs were for 3 cuts of its faces together."]}}